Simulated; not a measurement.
{"formula": "BaSn(BO3)2", "space_group": "R-3", "property": "relaxed structure and formation energy", "method": {"name": "r²SCAN", "program": "dft", "known_error": "On oxides and halides in our tests, it missed measured formation enthalpies by 0.07 eV per atom and volumes by 1% on average. Its competing phases and elements may have used any of our builds. Put on one zero, their energies agreed within 0.13 meV per atom in nine of ten, but about one magnetic run in fifty ended in another state."}, "notes": ["A learned potential took the relaxation's first steps, and DFT finished it. No distortion of lower symmetry was looked for, except any that an order of spins or orbitals brings, so the crystal may be unstable against one.", "The values with spin–orbit coupling rest on a further run, with no atom moved. All the others leave it out.", "The hull is built from a list of measured and predicted phases of these elements, in the same method. Most of those were relaxed by a learned potential and then loosely by DFT, which in a few left the potential's cell as it was.", "The gap in r²SCAN is typically 20 to 30% too narrow, by our tests."], "values": {"formation_energy_eV_per_atom": -2.609, "energy_above_hull_meV_per_atom": 0, "cohesive_energy_eV_per_atom": 6.08, "band_gap_eV": 4.57, "gap_is_direct": false, "least_direct_gap_eV": 4.83, "density_g_per_cm3": 4.8, "volume_Å3_per_atom": 12.92, "magnetic_order": "none", "formation_energy_with_spin_orbit_eV_per_atom": -2.607, "band_gap_with_spin_orbit_eV": 4.58, "least_direct_gap_with_spin_orbit_eV": 4.83, "dimensions_of_bonding": 3, "is_polar": false, "nearest_neighbours_Å": {"B–O": 1.38, "Sn–O": 2.05, "Ba–O": 2.72}, "neighbours": {"Ba": "6 O at 2.72 Å [BaO₆ octahedron, angles 84 to 96°; 6 more O at 3.41 Å]", "Sn": "6 O at 2.05 Å [SnO₆ octahedron]", "B": "3 O at 1.38 Å", "O": "1 B at 1.38 Å, 1 Sn at 2.05 Å (B–O–Sn 131°) and 1 Ba at 2.72 Å"}, "lowest_mixture_of_other_formulas": [{"formula": "BaB2O4", "space_group": "P2_1/c", "share_of_atoms": 0.7, "formation_energy_eV_per_atom": -2.903, "structure_is_from": "our own calculations"}, {"formula": "SnO2", "space_group": "P4_2/mnm", "share_of_atoms": 0.3, "formation_energy_eV_per_atom": -1.869, "structure_is_from": "the Materials Project"}], "energy_above_that_mixture_meV_per_atom": -17}, "structure": {"cell": {"a": 5.039, "c": 17.624}, "sites": [["Ba", "3a", 0, 0, 0], ["Sn", "3b", 0, 0, 0.5], ["B", "6c", 0, 0, 0.2315], ["O", "18f", 0.0335, 0.4337, 0.9021]], "relaxed_in": "r²SCAN", "before_relaxation": {"source": "a calculated one, made by putting other elements into a structure from the Materials Project or the Crystallography Open Database and relaxing it with the learned potential PET-OMat", "space_group": "R-3", "cell": {"a": 5.085, "c": 18}, "sites": [["Ba", "3a", 0, 0, 0], ["Sn", "3b", 0, 0, 0.5], ["B", "6c", 0, 0, 0.2307], ["O", "18f", 0.035, 0.4312, 0.9018]]}}, "notes_on_the_results": {"notes": ["Through its 6 O, Ba shares corners with 6 Sn and 6 B. Through its 6 O, Sn shares corners with 6 Ba and 6 B. Through its 3 O, B shares corners with 3 Ba and 3 Sn.", "The formation energy is relative to bcc Ba, grey Sn, α-rhombohedral B and O₂ molecules.", "The BaB₂O₄ in the mixture lies 8 meV per atom below a measured form, which is in space group R3c (COD 2015570).", "Another structure of this formula, one from our own calculations in space group P6_3/m, lies 2 meV per atom below the crystal, which counts as a tie, and has nearly the same volume.", "The relaxed crystal is itself among the listed phases, one from OQMD.", "No moments survive from a start with parallel spins.", "The band gap is indirect, from the zone-boundary point k = (0.5, 0, 0.5) to Γ. The least direct gap lies at Γ. Here k is in the reciprocal axes of the conventional cell."]}, "run_times": {"relaxation_and_ground_state": ["The learned potential PET-MAD, first guess at the structure, which DFT may not use (10 atoms): 12 s on 4 vCPUs (Intel Xeon).", "r²SCAN single point, 3 runs (10 atoms): from 4 s (4×4×4 k-mesh) to 12 s (320 k-points) on 4 vCPUs (Intel Xeon), summing to 21 s.", "r²SCAN relaxation (10 atoms, 81 k-points, 4 steps): 6 s on 4 vCPUs (AMD EPYC 9R45).", "r²SCAN single point with band energies, 2 runs (10 atoms, 81 k-points): 6 s (bands at 25 k-points) and 7 s (bands at 91 k-points) on 4 vCPUs.", "r²SCAN+SOC single point with band energies (10 atoms, 4×4×4 k-mesh, bands at 9 k-points): 15 s on 4 vCPUs (Intel Xeon Platinum 8488C).", "Together these used 4.5 vCPU-minutes."]}}